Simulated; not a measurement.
{"formula": "Nb1.25Fe0.75O5", "space_group": "C2/c", "property": "random alloy", "of": {"alloy": "(Nb1-xFex)2O5", "x": 0.375}, "method": {"name": "r²SCAN on a special quasirandom cell of 56 atoms, at 0 K and without the entropy of mixing; the gap is HSE06's without spin–orbit coupling, from that cell's highest filled level to its lowest empty one", "program": "The DFT code, and icet 4.0 for the arrangement", "known_error": "In our tests on 44 magnetic insulators of 3d metals, HSE06 missed the measured gap, mostly an edge of absorption, by 0.7 eV on average, and was usually too wide."}, "notes": ["The gap is that of one small arrangement, whose outermost levels may lie on a few atoms, so it can differ in a larger cell.", "Without a U, r²SCAN's gap in a compound with moments on an open d shell can be several times too narrow, or missing.", "HSE06 can hold up the moments of an open d shell, and open a false gap in a compound that is really a metal, or make a real gap far too wide.", "r²SCAN can choose the wrong magnetic order for an end member, or give one to a crystal that really has none.", "The distances are means over each shared site's 6 nearest atoms.", "Our list of phases has no other structure of this formula, so none was compared."], "structure": {"cell": {"a": 12.43, "b": 4.748, "c": 5.334, "beta": 104.15}, "sites": [[{"Nb": 0.625, "Fe": 0.375}, "8f", 0.1405, 0.2462, 0.2661], ["O", "4e", 0, 0.1002, 0.25], ["O", "8f", 0.1076, 0.4377, 0.9724], ["O", "8f", 0.2046, 0.0768, 0.6293]], "relaxed_in": "r²SCAN", "starting_structure": "one between the relaxed Nb2O5 and Fe2O5, both begun in the structure of Nb2O5, which is a measured one from the Crystallography Open Database"}, "values": {"band_gap_eV": 1.61, "mixing_energy_meV_per_atom": 48.0, "interaction_parameter_eV_per_shared_site": 0.717, "formation_energy_eV_per_atom": -2.14, "net_spin_moment_μB_per_atom": 0.0, "mean_sizes_of_spin_moments_in_atomic_spheres_μB": {"Fe": 2.0, "O": 0.07}, "density_g_per_cm3": 5.18, "volume_Å3_per_atom": 10.9, "volume_above_vegards_law_percent": 0.4, "mean_nearest_neighbour_distances_Å": {"Nb–O": 2.0, "Fe–O": 1.86}}, "ground_state": {"method": "r²SCAN", "program": "dft", "energy_above_hull_meV_per_atom": 123}, "notes_on_the_results": {"notes": ["By a learned potential, Fe2O5 would distort in this structure and gain 127 meV per atom. Its energy and volume leave that out, while the alloy's cell was free to distort, so the mixing energy may be too low, and the departure from Vegard's law may be the distortion's.", "Among measured and predicted phases the hull is of FeNbO4 (C2/m), Nb2O5 (C2/c) and solid O2 (C2/m), and lies 75 meV per atom below the end members in this structure, from which the mixing energy is taken.", "The cell's spins were started in the antiferromagnetic order that was found for Fe2O5. No other start was tried, so a lower state may exist, and a real alloy's spins may be disordered. The mixing energy is taken from each end member's own lowest state, which for Nb2O5 has no moments.", "The structure is the supercell's average, in Nb2O5's symmetry, and the atoms lie up to 0.29 Å from its sites. A learned potential took the relaxation's first steps, and DFT finished it.", "The formation energy is relative to ferromagnetic bcc Fe, bcc Nb and O₂ molecules.", "The FeNbO₄ on the hull lies 3 meV per atom below a measured form, which is in space group P2/c (COD 2002235)."]}, "run_times": {"this_property": ["r²SCAN single point, 13 runs (14 atoms): from 6 s (72 k-points, light settings) to 76 s (72 k-points, spin-polarised, light settings) on 4 vCPUs, summing to 7.6 min.", "r²SCAN single point, 30 runs (spin-polarised): from 14 s (14 atoms, 72 k-points, light settings) to 7.6 min (56 atoms, 64 k-points) on 16 vCPUs, summing to 31 min.", "r²SCAN relaxation, 11 runs: from 13 s (14 atoms, 60 k-points, 8 steps) to 17 min (56 atoms, 36 k-points, spin-polarised, 7 steps) on 16 vCPUs, summing to 38 min.", "r²SCAN single point with band energies, 5 runs: from 12 s (14 atoms, 60 k-points, bands at 135 k-points) to 17 min (56 atoms, 64 k-points, bands at 144 k-points, spin-polarised) on 16 vCPUs, summing to 32 min.", "r²SCAN single point with band energies, 2 runs (14 atoms, 60 k-points): 7 s (bands at 27 k-points) and 8 s (bands at 42 k-points) on 4 vCPUs (AMD EPYC).", "The learned potential PET-OMat, first guess at the structure, which DFT may not use (14 atoms): 13 s on 4 vCPUs (AMD EPYC).", "The learned potential PET-OMat, relaxations of the shaken end members, with the choice of their supercell (56 atoms): 2.2 min on 4 vCPUs (AMD EPYC).", "icet and the learned potential PET-OMat, search for a special quasirandom structure, and its relaxation to start DFT from (56 atoms): 88 s on 4 vCPUs (AMD EPYC).", "r²SCAN relaxation, unconverged, 3 runs (56 atoms, 36 k-points, spin-polarised, 6 steps): 14 to 28 min each on 16 vCPUs (AMD EPYC), summing to 59 min.", "HSE06 single point with band energies (56 atoms, 12 k-points, bands at 2 k-points, spin-polarised): 35 min on 32 vCPUs (AMD EPYC).", "Together these used 62 vCPU-hours.", "Its runs, timed or not, include those on its pure end members."]}}